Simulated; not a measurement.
{"formula": "CaSeO4", "space_group": "P2_1/c", "property": "spin–orbit splittings at the band edges", "method": {"name": "r²SCAN with spin–orbit coupling", "program": "dft", "known_error": "In our tests on 11 semiconductors with no atom heavier than tellurium, r²SCAN's split-off energies were typically 5% under the measured ones (in Carrier and Wei, arXiv:cond-mat/0403409), while its gaps are usually too narrow, and its spin splittings have had only one test against measurement (Sakano et al., arXiv:1205.3005)."}, "notes": ["The bands, and so the gap, were made self-consistent with spin–orbit coupling, with no atom moved.", "The crystal has an inversion, which with time reversal keeps every level twofold, so no band's spins are split.", "Coordinates of k are in the reciprocal axes of the conventional cell.", "The remaining notes are on the crystal's structure and ground state.", "A crystal with this formula and space group has been made, but this one began from another, predicted structure, and needn't have the same arrangement of atoms.", "The gap in r²SCAN is typically 20 to 30% too narrow, by our tests."], "caution": "The crystal's structure or ground state is in some doubt; see the notes after the results.", "structure": {"cell": {"a": 6.901, "b": 6.005, "c": 9.687, "beta": 121.35}, "sites": [["Ca", "4e", 0.1967, 0.1382, 0.3628], ["Se", "4e", 0.2308, 0.7012, 0.5545], ["O", "4e", 0.0026, 0.6875, 0.8949], ["O", "4e", 0.1754, 0.687, 0.7001], ["O", "4e", 0.2953, 0.0402, 0.0143], ["O", "4e", 0.4317, 0.6151, 0.0958]], "relaxed_in": "r²SCAN", "starting_structure": "a calculated one from the Alexandria database"}, "values": {"r²SCAN_gap_without_the_coupling_eV": 4.72, "r²SCAN_gap_with_the_coupling_eV": 4.72, "valence_top_at": "zone-boundary point k = (0.5, 0, 0)", "conduction_bottom_at": "Γ", "valence_spin_splitting_meV": 0, "valence_spin_splitting_coefficient_α_eV_Å": 0, "conduction_spin_splitting_meV": 0, "conduction_spin_splitting_coefficient_α_eV_Å": 0}, "ground_state": {"method": "r²SCAN", "program": "dft", "energy_above_hull_meV_per_atom": 31, "magnetic_order": "none"}, "notes_on_the_results": {"notes": ["Without the coupling, neither edge is a threefold level that lies clear of the other bands, so no split-off energy is given.", "The remaining notes are on the crystal's structure and ground state.", "The crystal lies 31 meV per atom above another structure of this formula, one from the Materials Project in space group Cmce."]}, "run_times": {"this_property": ["r²SCAN+SOC single point with band energies (24 atoms, 36 k-points, with a search for the band edges over many further k-points): 28 s on 16 vCPUs (Intel Xeon)."]}}